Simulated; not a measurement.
{"formula": "K2LiCrCl6", "space_group": "P-3m1", "property": "altermagnetism and spin splitting", "method": {"name": "r²SCAN+U+rVV10 (U = 1 eV on Cr)", "program": "dft", "known_error": "Its classing of a given order agreed with a second analysis for all 137 antiferromagnets in our tests, so it is as sure as the calculated order and structure."}, "notes": ["These values belong to the calculated collinear order, which may well not be the real one, and another order would have others.", "The remaining notes are on the crystal's structure and ground state.", "In our tests on five chlorides and bromides, the gap in r²SCAN with a U was up to 1.5 eV too narrow.", "r²SCAN+U+rVV10 can choose the wrong magnetic order, or give one to a crystal that really has none."], "structure": {"cell": {"a": 6.783, "c": 5.923}, "sites": [["K", "2d", "1/3", "2/3", 0.28], ["Li", "1a", 0, 0, 0], ["Cr", "1b", 0, 0, 0.5], ["Cl", "6i", 0.1623, 0.8377, 0.733]], "relaxed_in": "r²SCAN+U+rVV10 (U = 1 eV on Cr)", "starting_structure": "a calculated one, made by putting other elements into a structure from the Materials Project or the Crystallography Open Database and relaxing it with the learned potential PET-OMat"}, "values": {"is_altermagnet": false, "largest_spin_moment_within_a_sphere_μB": 2.73}, "ground_state": {"method": "r²SCAN+U+rVV10", "program": "dft", "energy_above_hull_meV_per_atom": 0, "magnetic_order": "antiferromagnetic"}, "notes_on_the_results": {"notes": ["In the calculated order, spins are opposed in all of the Cr–Cr pairs at 5.92 Å and in 2/3 at 6.78 Å. The real crystal's pattern can be another.", "It isn't an altermagnet, since a translation takes one spin's atoms to the other's, which makes the two spins' bands the same at every k-point. None of the orders that were searched is one."]}}